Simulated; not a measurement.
{"formula": "Cu2SiS3", "space_group": "Imm2", "property": "band gap under pressure", "method": {"name": "r²SCAN, from cells of slightly less and more volume with the shape and atoms relaxed, at 0 K", "program": "dft", "known_error": "In our tests of r²SCAN on nine mostly stiff crystals without moments, the gap's dE/d ln V was on average 1.0 eV from the measured one and its dE/dP 7 meV per GPa, though a soft crystal's error per GPa can be many times that."}, "notes": ["The remaining notes are on the crystal's structure and ground state.", "r²SCAN puts Cu's and Ag's filled d levels too high, so such a compound's gap is typically 0.6 to 1.1 eV too narrow, and can close."], "values": {"gap_slope_with_pressure_meV_per_GPa": 18.5, "gap_slope_with_log_volume_eV": -1.65, "least_direct_gap_slope_with_log_volume_eV": -1.53, "hydrostatic_bulk_modulus_GPa": 88.9}, "structure": {"cell": {"a": 3.634, "b": 10.918, "c": 5.274}, "sites": [["Cu", "4d", 0, 0.3368, 0], ["Si", "2a", 0, 0, 0.032], ["S", "2b", 0, 0.5, 0.2756], ["S", "4d", 0, 0.1629, 0.242]], "relaxed_in": "r²SCAN", "starting_structure": "a calculated one from the Open Quantum Materials Database"}, "ground_state": {"method": "r²SCAN", "program": "dft", "energy_above_hull_meV_per_atom": 17, "band_gap_eV": 0.41, "magnetic_order": "none"}, "notes_on_the_results": {"notes": ["With 2% less and more volume (steps of 0.02 in ln V), and the shape and atoms relaxed, the pressure changes by +1.87 and −1.69 GPa, which is a bulk modulus of 88.9 GPa. Each 1% of volume changes a by 0.37%, b by 0.31% and c by 0.32%.", "The r²SCAN gap changes by +32 meV when squeezed and by −34 meV when stretched, so dE/d ln V is −1.65 eV and dE/dP is 18.5 meV per GPa.", "The least direct gap changes by +30 meV when squeezed and by −32 meV when stretched, so its dE/d ln V is −1.53 eV and its dE/dP is 17.2 meV per GPa.", "The remaining notes are on the crystal's structure and ground state.", "Another structure of this formula, one from the Materials Project in space group Cc, lies 11 meV per atom below the crystal."]}, "run_times": {"this_property": ["r²SCAN relaxation in a fixed cell, 6 runs (6 atoms, 360 k-points): from 12 s (1 step) to 29 s (4 steps) on 4 vCPUs (AMD EPYC), summing to 2.1 min.", "r²SCAN single point with band energies, 3 runs (6 atoms, 192 k-points): from 9 s (bands at 61 k-points) to 10 s (bands at 49 k-points) on 4 vCPUs (AMD EPYC), summing to 29 s.", "Together these used 10 vCPU-minutes."]}}